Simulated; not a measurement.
{"material": "Pt(111) on OsB₂(110) (ruthenium diboride structure)", "family": "metal films on ceramics with which they would react", "design": {"metal": "Pt(111)", "substrate": "OsB2(110)"}, "interface": "Pt(111) on OsB₂(110) (ruthenium diboride structure)", "metal_structure": "fcc", "model": "A clean film on a clean face, at 0 K. It is strained to a common cell with at least six of its atoms to a layer, and never to a smaller one or a multiple of that, even where the two lattices match, so it usually meets the face at many different sites. The work of adhesion is the work to part them, or twice the metal's surface energy if that is less. The contact angle follows from it by the Young–Dupré equation.", "method": "r²SCAN+rVV10 with PAW at 450 eV, in the DFT code. The learned potential PET-MAD searched for the face's reconstruction and the film's placing, and DFT relaxed the lowest that it found, with the ceramic's lower half held and the film's outer layers rigid. There is no dipole correction. Each material's crystal and surface energy, and an insulator's band edges, were calculated once beforehand, and aren't among this design's timed runs.", "check_against_measurements": {"summary": "This method failed its check. On 45 pairs that would react, changes in the work of adhesion were 1.3 J/m² from those of liquid drops, mostly read at second hand, where 0.45 was allowed and predicting none gives 0.94. Under half of the large changes had the right sign. The drops' works were divided by 0.78, for temperature. A real drop lies on the products of its reaction, while this film lies on the unreacted crystal. The angle was not scored, and the height and any barrier are unchecked.", "properties": {}}, "work_of_adhesion_J_per_m2": 4.16, "work_to_part_J_per_m2": 4.16, "work_to_part_before_sides_relax_J_per_m2": 4.49, "work_to_part_by_PET_MAD_J_per_m2": 3.37, "given_back_as_sides_relax_J_per_m2": {"film": 0.09, "ceramic": 0.24}, "contact_angle_degrees": 11, "metal_surface_energy_J_per_m2": 2.1, "ceramic_surface_energy_mean_of_both_faces_J_per_m2": 2.48, "first_layer_above_highest_ceramic_atom_angstrom": 1.75, "first_layer_to_nearest_ceramic_atom": {"Pt–B": {"least_angstrom": 2.05, "mean_angstrom": 2.27, "film_atoms": 10, "film_atoms_near_the_least": 8, "near_means_within_angstrom": 0.35}, "Pt–Os": {"least_angstrom": 2.71, "mean_angstrom": 2.86, "film_atoms": 10, "film_atoms_near_the_least": 9, "near_means_within_angstrom": 0.35}}, "in_the_top_angstrom_of_a_cell_of_the_bare_face": "4 B and 2 Os", "area_angstrom2": 67.0, "film_principal_strains": [0.0624, -0.0551], "angle_as_laid_between_film_shortest_in_plane_bond_and_face_shortest_repeat_degrees": 24.2, "k_mesh": [5, 2, 1], "crystals": ["OsB₂ is indexed in Pmmn, with a = 2.871 Å, b = 4.674 Å, c = 4.071 Å, as DFT relaxed it. It started from the Crystallography Open Database's entry 1510804, which PET-MAD relaxed first."], "structure_relaxed_by_PET_MAD": {"cell_angstrom": [[-5.485, 0.0, 0.0], [0.0, -12.214, 0.0], [0.0, 0.0, 28.028]], "elements": ["B", "B", "B", "B", "B", "B", "Os", "Os", "Os", "Os", "Os", "Os", "B", "B", "B", "B", "B", "B", "B", "B", "B", "B", "B", "B", "Os", "Os", "Os", "Os", "Os", "Os", "B", "B", "B", "B", "B", "B", "B", "B", "B", "B", "B", "B", "Os", "Os", "Os", "Os", "Os", "Os", "B", "B", "B", "B", "B", "B", "B", "B", "B", "B", "B", "B", "Os", "Os", "Os", "Os", "Os", "Os", "B", "B", "B", "B", "B", "B", "Pt", "Pt", "Pt", "Pt", "Pt", "Pt", "Pt", "Pt", "Pt", "Pt", "Pt", "Pt", "Pt", "Pt", "Pt", "Pt", "Pt", "Pt", "Pt", "Pt", "Pt", "Pt", "Pt", "Pt", "Pt", "Pt", "Pt", "Pt", "Pt", "Pt", "Pt", "Pt", "Pt", "Pt", "Pt", "Pt", "Pt", "Pt", "Pt", "Pt"], "positions_angstrom": [[-1.711, -6.668, 5.5], [-1.711, -2.596, 5.5], [-1.711, -10.739, 5.5], [-4.453, -5.548, 5.5], [-4.453, -1.476, 5.5], [-4.453, -9.619, 5.5], [-2.544, -4.695, 5.966], [-2.544, -0.624, 5.966], [-2.544, -8.766, 5.966], [-5.286, -7.52, 5.967], [-5.286, -3.449, 5.967], [-5.286, -11.592, 5.967], [-0.574, -5.528, 6.246], [-0.574, -1.456, 6.246], [-0.574, -9.599, 6.246], [-3.316, -6.688, 6.247], [-3.316, -2.616, 6.247], [-3.316, -10.759, 6.247], [-0.205, -6.666, 7.864], [-0.205, -2.594, 7.864], [-0.205, -10.737, 7.864], [-2.948, -5.548, 7.864], [-2.948, -1.477, 7.864], [-2.948, -9.62, 7.864], [-0.978, -4.693, 8.377], [-0.978, -0.621, 8.377], [-0.978, -8.764, 8.377], [-3.72, -7.521, 8.376], [-3.72, -3.449, 8.376], [-3.72, -11.592, 8.376], [-4.494, -5.542, 8.829], [-4.494, -1.471, 8.829], [-4.494, -9.614, 8.829], [-1.752, -6.672, 8.829], [-1.752, -2.6, 8.829], [-1.752, -10.743, 8.829], [-4.167, -6.664, 10.326], [-4.172, -2.594, 10.328], [-4.153, -10.738, 10.333], [-1.425, -5.549, 10.33], [-1.428, -1.481, 10.33], [-1.413, -9.619, 10.333], [-4.948, -4.703, 10.817], [-4.956, -0.633, 10.812], [-4.934, -8.777, 10.825], [-2.218, -7.513, 10.81], [-2.22, -3.446, 10.804], [-2.19, -11.587, 10.827], [-2.976, -5.545, 11.291], [-2.987, -1.481, 11.289], [-2.96, -9.613, 11.309], [-0.237, -6.671, 11.293], [-0.242, -2.602, 11.303], [-0.22, -10.745, 11.307], [-2.615, -6.664, 12.826], [-2.635, -2.591, 12.834], [-2.574, -10.734, 12.825], [-5.334, -5.558, 12.824], [-5.348, -1.486, 12.826], [-5.322, -9.629, 12.818], [-3.378, -4.659, 13.197], [-3.388, -0.59, 13.192], [-3.354, -8.744, 13.242], [-0.647, -7.554, 13.194], [-0.654, -3.471, 13.202], [-0.599, -11.624, 13.244], [-1.432, -5.546, 13.716], [-1.462, -1.489, 13.752], [-1.419, -9.611, 13.784], [-4.204, -6.665, 13.865], [-4.209, -2.578, 13.894], [-4.162, -10.756, 13.747], [-9.254, -5.526, 15.729], [-6.516, -5.502, 15.749], [-4.971, -7.884, 15.656], [-7.704, -7.914, 15.677], [-6.29, -10.278, 15.68], [-4.602, -12.71, 15.662], [-9.043, -10.273, 15.68], [-7.336, -12.785, 15.584], [-5.212, -3.095, 15.744], [-7.973, -3.168, 15.576], [-9.486, -3.892, 18.024], [-6.754, -3.868, 18.008], [-5.117, -6.335, 18.026], [-7.857, -6.337, 18.035], [-6.284, -8.774, 17.99], [-4.714, -11.178, 17.991], [-9.033, -8.749, 17.999], [-7.466, -11.201, 17.989], [-5.799, -13.605, 17.952], [-8.538, -13.64, 17.905], [-4.287, -2.279, 20.261], [-7.03, -2.279, 20.261], [-5.384, -4.722, 20.261], [-8.126, -4.722, 20.261], [-6.481, -7.165, 20.261], [-4.836, -9.608, 20.261], [-9.224, -7.165, 20.261], [-7.578, -9.608, 20.261], [-5.932, -12.05, 20.261], [-8.675, -12.05, 20.261], [-9.406, -5.536, 22.528], [-6.664, -5.536, 22.528], [-5.018, -7.979, 22.528], [-7.761, -7.979, 22.528], [-6.115, -10.422, 22.528], [-4.47, -12.865, 22.528], [-8.858, -10.422, 22.528], [-7.212, -12.865, 22.528], [-5.567, -3.093, 22.528], [-8.309, -3.093, 22.528]]}, "structure_relaxed_by_DFT": {"cell_angstrom": [[-5.485, 0.0, 0.0], [0.0, -12.214, 0.0], [0.0, 0.0, 28.028]], "elements": ["B", "B", "B", "B", "B", "B", "Os", "Os", "Os", "Os", "Os", "Os", "B", "B", "B", "B", "B", "B", "B", "B", "B", "B", "B", "B", "Os", "Os", "Os", "Os", "Os", "Os", "B", "B", "B", "B", "B", "B", "B", "B", "B", "B", "B", "B", "Os", "Os", "Os", "Os", "Os", "Os", "B", "B", "B", "B", "B", "B", "B", "B", "B", "B", "B", "B", "Os", "Os", "Os", "Os", "Os", "Os", "B", "B", "B", "B", "B", "B", "Pt", "Pt", "Pt", "Pt", "Pt", "Pt", "Pt", "Pt", "Pt", "Pt", "Pt", "Pt", "Pt", "Pt", "Pt", "Pt", "Pt", "Pt", "Pt", "Pt", "Pt", "Pt", "Pt", "Pt", "Pt", "Pt", "Pt", "Pt", "Pt", "Pt", "Pt", "Pt", "Pt", "Pt", "Pt", "Pt", "Pt", "Pt", "Pt", "Pt"], "positions_angstrom": [[-1.711, -6.668, 5.5], [-1.711, -2.596, 5.5], [-1.711, -10.739, 5.5], [-4.453, -5.548, 5.5], [-4.453, -1.476, 5.5], [-4.453, -9.619, 5.5], [-2.544, -4.695, 5.966], [-2.544, -0.624, 5.966], [-2.544, -8.766, 5.966], [-5.286, -7.52, 5.967], [-5.286, -3.449, 5.967], [-5.286, -11.592, 5.967], [-0.574, -5.528, 6.246], [-0.574, -1.456, 6.246], [-0.574, -9.599, 6.246], [-3.316, -6.688, 6.247], [-3.316, -2.616, 6.247], [-3.316, -10.759, 6.247], [-0.205, -6.666, 7.864], [-0.205, -2.594, 7.864], [-0.205, -10.737, 7.864], [-2.948, -5.548, 7.864], [-2.948, -1.477, 7.864], [-2.948, -9.62, 7.864], [-0.978, -4.693, 8.377], [-0.978, -0.621, 8.377], [-0.978, -8.764, 8.377], [-3.72, -7.521, 8.376], [-3.72, -3.449, 8.376], [-3.72, -11.592, 8.376], [-4.494, -5.542, 8.829], [-4.494, -1.471, 8.829], [-4.494, -9.614, 8.829], [-1.752, -6.672, 8.829], [-1.752, -2.6, 8.829], [-1.752, -10.743, 8.829], [-4.162, -6.661, 10.308], [-4.165, -2.589, 10.311], [-4.156, -10.732, 10.314], [-1.419, -5.561, 10.314], [-1.42, -1.489, 10.315], [-1.416, -9.631, 10.314], [-4.937, -4.702, 10.797], [-4.94, -0.625, 10.804], [-4.934, -8.769, 10.806], [-2.206, -7.523, 10.797], [-2.204, -3.454, 10.787], [-2.193, -11.598, 10.805], [-2.956, -5.554, 11.279], [-2.966, -1.493, 11.287], [-2.952, -9.623, 11.284], [-0.216, -6.67, 11.276], [-0.217, -2.602, 11.281], [-0.211, -10.742, 11.277], [-2.618, -6.666, 12.822], [-2.633, -2.598, 12.854], [-2.587, -10.737, 12.815], [-5.336, -5.565, 12.817], [-5.338, -1.498, 12.818], [-5.337, -9.64, 12.798], [-3.369, -4.654, 13.15], [-3.385, -0.59, 13.164], [-3.364, -8.741, 13.188], [-0.647, -7.571, 13.145], [-0.639, -3.484, 13.148], [-0.607, -11.641, 13.177], [-1.416, -5.564, 13.72], [-1.448, -1.501, 13.72], [-1.424, -9.633, 13.766], [-4.198, -6.656, 13.844], [-4.205, -2.576, 13.902], [-4.166, -10.75, 13.744], [-9.318, -5.517, 15.685], [-6.576, -5.468, 15.744], [-4.974, -7.873, 15.598], [-7.701, -7.91, 15.628], [-6.296, -10.267, 15.657], [-4.527, -12.735, 15.681], [-9.053, -10.279, 15.669], [-7.263, -12.82, 15.549], [-5.332, -3.083, 15.706], [-8.108, -3.159, 15.552], [-9.538, -3.865, 17.961], [-6.812, -3.847, 17.964], [-5.143, -6.326, 17.968], [-7.886, -6.332, 17.983], [-6.3, -8.762, 17.938], [-4.721, -11.165, 17.949], [-9.045, -8.729, 17.941], [-7.472, -11.2, 17.948], [-5.78, -13.609, 17.929], [-8.51, -13.641, 17.874], [-4.336, -2.276, 20.187], [-7.079, -2.276, 20.187], [-5.433, -4.719, 20.187], [-8.176, -4.719, 20.187], [-6.53, -7.162, 20.187], [-4.885, -9.605, 20.187], [-9.273, -7.162, 20.187], [-7.627, -9.605, 20.187], [-5.982, -12.048, 20.187], [-8.724, -12.048, 20.187], [-9.456, -5.533, 22.454], [-6.713, -5.533, 22.454], [-5.068, -7.976, 22.454], [-7.81, -7.976, 22.454], [-6.165, -10.419, 22.454], [-4.519, -12.862, 22.454], [-8.907, -10.419, 22.454], [-7.262, -12.862, 22.454], [-5.616, -3.091, 22.454], [-8.359, -3.091, 22.454]]}, "notes_on_the_results": {"warnings": ["The ceramic's top, from which the height is taken, is at its highest B, and 0.25 Å above the bare face's. Of the atoms in its outer 1 Å, 3 of 12 B have risen by 0.11 to 0.25 Å and 1 of 12 B has sunk by 0.10 Å. The rest have kept their heights within 0.1 Å.", "By PET-MAD's energies of known phases, these two would react, by 0.09 eV an atom. This is their contact before any new phase has grown."]}, "run_times": ["search of a film's placings with PET-MAD (112 atoms): 101 s on 16 vCPUs (AMD EPYC).", "r²SCAN+rVV10 relaxation of a slab, 5 runs (40 to 112 atoms): 68 to 493 s each on 16 vCPUs (Intel Xeon)."]}